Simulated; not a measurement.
{"formula": "C4H10Cl4O2W", "space_group": "Cc", "property": "band gap", "method": {"name": "HSE06, without phonons or spin–orbit coupling", "program": "dft", "known_error": "In our one test on a magnet of a 4d or 5d metal HSE06's gap was about 2 eV wider than the measured one, and in 44 magnetic insulators of 3d metals it missed by 0.7 eV on average."}, "notes": ["The least direct gap is taken within one spin.", "Spin–orbit coupling, which is left out, may change this gap.", "Coordinates of k are in the reciprocal axes of the conventional cell.", "The remaining notes are on the crystal's structure and ground state.", "The magnetic orders were compared without spin–orbit coupling, which is strong on W, and can change which is lowest.", "r²SCAN+rVV10 can choose the wrong magnetic order, or give one to a crystal that really has none."], "caution": "The crystal's structure or ground state is in some doubt; see the notes after the results.", "values": {"band_gap_eV": 1.59, "gap_type": "indirect, but nearly direct", "valence_top_at": "zone-boundary point k = (0.5, 0.5, 0.5)", "conduction_bottom_at": "Γ", "least_direct_gap_eV": 1.6, "least_direct_gap_at": "zone-boundary point k = (0.5, 0.5, 0)", "band_gap_with_spin_orbit_eV": null}, "structure": {"cell": {"a": 8.067, "b": 11.187, "c": 11.489, "beta": 89.55}, "sites": [["W", "4a", -0.0001, 0.23, 0.0021], ["H", "4a", 0.0095, 0.3128, 0.4986], ["H", "4a", 0.082, 0.1132, 0.4011], ["H", "4a", 0.1065, 0.2068, 0.5925], ["H", "4a", 0.1088, 0.4664, 0.623], ["H", "4a", 0.1733, 0.2397, 0.33], ["H", "4a", 0.2133, 0.3588, 0.7135], ["H", "4a", 0.2841, 0.0184, 0.8463], ["H", "4a", 0.3262, 0.4791, 0.6472], ["H", "4a", 0.3888, 0.0932, 0.2615], ["H", "4a", 0.4983, 0.015, 0.3732], ["C", "4a", 0.1224, 0.2619, 0.5145], ["C", "4a", 0.1682, 0.1878, 0.4104], ["C", "4a", 0.2234, 0.4174, 0.6378], ["C", "4a", 0.3792, 0.9493, 0.8467], ["O", "4a", 0.2571, 0.3455, 0.5353], ["O", "4a", 0.332, 0.1395, 0.4322], ["Cl", "4a", 0.1513, 0.0743, 0.0816], ["Cl", "4a", 0.2378, 0.3386, 0.9584], ["Cl", "4a", 0.4497, 0.1731, 0.6797], ["Cl", "4a", 0.478, 0.3588, 0.3179]], "relaxed_in": "r²SCAN+rVV10", "starting_structure": "a measured one from the Crystallography Open Database"}, "ground_state": {"method": "r²SCAN+rVV10", "program": "dft", "energy_above_hull_meV_per_atom": 163, "band_gap_eV": 0.54, "band_gap_with_spin_orbit_eV": 0.54, "magnetic_order": "ferromagnetic", "kind_of_order_is_decided_in_this_method": false}, "notes_on_the_results": {"notes": ["Both edges belong to the majority spin.", "HSE06 with spin–orbit coupling isn't set up here for magnets. The change that the coupling makes in r²SCAN+rVV10 would leave a gap of 1.59 eV, but what it does to this partly filled shell there needn't hold in HSE06.", "The remaining notes are on the crystal's structure and ground state.", "The magnetic order is undecided, since the lowest states are too close to rank with confidence."]}, "run_times": {"this_property": ["HSE06 single point with band energies (42 atoms, 18 k-points, bands at 4 k-points, spin-polarised): 2.1 min on 16 vCPUs (Intel Xeon)."]}}